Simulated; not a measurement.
{"material": "amorphous As₁₄Se₈₆", "nominal_atomic_percent": {"As": 14.0, "Se": 86.0}, "how_its_cells_were_made": "A learned potential (a NEP) cooled 6 melts of about 100 atoms (starting temperature 1200 K) at 0.7 K/ps, under 0.3 GPa, and another, PET-MAD, annealed them. VASP, in r²SCAN+rVV10 without spin, then relaxed each glass's atoms and volume at 0 K. The melts were cooled under a load, which was chosen to bring six trial glasses near their measured densities. So fast a quench leaves more disorder than a real glass has, and the composition may really crystallise or unmix.", "cell": "Number 5 of 6. One cell's values scatter about the glass's.", "atoms_in_the_cell": {"As": 14, "Se": 86}, "structure": {"method": "A learned potential's quench, last relaxed in r²SCAN+rVV10 by our DFT code.", "cubic_cell_side_angstrom": 14.653, "positions_angstrom": {"As": [[1.06, 10.71, 2.53], [12.05, 12.84, 6.6], [1.33, 4.98, 3.47], [3.4, 4.05, 10.86], [12.57, 11.99, 10.92], [9.82, 5.38, 13.46], [0.4, 6.79, 0.67], [8.25, 6.12, 9.66], [6.58, 11.45, 5.49], [8.83, 12.45, 3.07], [13.9, 14.38, 3.51], [9.36, 9.02, 1.22], [7.32, 7.78, 6.52], [3.6, 11.14, 0.32]], "Se": [[1.15, 2.38, 6.48], [7.42, 2.87, 0.56], [9.14, 3.06, 13.65], [6.48, 11.62, 7.94], [11.3, 7.73, 0.76], [5.01, 1.01, 3.44], [9.91, 10.9, 13.17], [11.5, 3.47, 3.54], [3.18, 1.65, 11.2], [11.83, 6.27, 10.9], [3.14, 10.19, 5.45], [12.19, 10.52, 5.98], [1.23, 14.04, 0.65], [5.29, 6.75, 3.54], [13.33, 1.56, 0.42], [7.98, 3.8, 2.7], [3.77, 2.45, 2.11], [14.39, 13.39, 6.92], [1.38, 10.16, 0.19], [6.99, 10.96, 2.35], [13.59, 1.66, 6.01], [6.6, 11.8, 0.16], [9.44, 9.73, 8.44], [3.25, 12.16, 12.8], [0.54, 6.37, 12.94], [11.76, 9.86, 8.2], [13.19, 3.61, 13.92], [5.2, 5.02, 7.99], [2.82, 6.79, 12.72], [11.7, 13.85, 4.44], [3.06, 13.12, 1.73], [9.33, 2.57, 4.16], [2.79, 9.2, 3.33], [12.32, 7.33, 5.3], [0.64, 9.14, 10.51], [1.2, 5.9, 6.82], [9.98, 1.62, 7.78], [2.07, 9.04, 8.64], [11.28, 1.2, 1.46], [0.25, 3.31, 10.14], [9.22, 6.61, 7.5], [13.36, 5.12, 1.09], [2.9, 5.45, 5.26], [7.75, 6.49, 12.84], [5.85, 2.48, 5.09], [8.29, 14.38, 1.71], [5.68, 4.29, 10.17], [1.59, 2.6, 3.0], [9.97, 5.82, 1.17], [6.89, 5.92, 5.03], [13.9, 13.0, 1.48], [6.58, 6.85, 1.5], [5.13, 8.2, 0.19], [8.6, 7.95, 11.19], [0.57, 12.83, 4.81], [7.64, 13.53, 4.95], [5.87, 0.22, 13.27], [0.29, 11.39, 11.06], [8.08, 2.45, 8.85], [9.93, 14.4, 0.06], [10.15, 4.75, 10.36], [12.86, 13.46, 12.8], [13.48, 9.68, 2.69], [10.67, 0.04, 9.41], [5.53, 7.38, 8.11], [9.33, 8.99, 3.71], [8.66, 12.03, 8.59], [5.33, 12.86, 12.05], [2.51, 5.89, 1.58], [3.81, 1.28, 13.45], [6.51, 0.74, 8.35], [10.28, 6.91, 4.22], [10.47, 11.15, 0.81], [13.0, 0.31, 9.47], [13.1, 3.83, 8.75], [13.95, 7.56, 3.62], [13.05, 6.15, 8.86], [13.57, 0.84, 11.67], [4.32, 12.21, 5.19], [3.69, 4.64, 13.16], [11.9, 10.08, 12.27], [1.43, 1.75, 8.7], [4.85, 1.83, 7.12], [6.55, 9.66, 13.71], [0.84, 8.24, 6.79], [12.61, 3.84, 5.54]]}}, "density": {"method": "The volume that VASP's r²SCAN+rVV10 gave after the learned potential's quench.", "known_error": "It was about 4% under the measured density in 32 chalcogenide glasses and films.", "g_per_cm3": 4.14}, "thermal_conductivity": {"method": "Calculated by the harmonic theory of Allen and Feldman, in r²SCAN+rVV10 without spin, by our plane-wave PAW DFT code. That relaxed the cell's atoms again at its volume, to 0.003 eV/Å, and found its force constants by perturbation theory, at 300 eV and Γ. They were interpolated to 4×4×4 wavevectors, with the long-ranged forces of the Born charges. A mode's diffusivity sums its couplings to the others by the heat flux, and we gave that sum's delta function a Gaussian's standard deviation of 0.35 meV, which is four spacings of the lower half of the modes. The modes have Bose–Einstein statistics, and the structure is frozen at every temperature. Anharmonicity, the long free paths of sound waves, any electrons' heat and a film's interfaces are left out.", "known_error": "It usually reads low, and it failed its check on changes. For about 35 chalcogenide glasses and films at room temperature, it gave a median of about 0.75 of the measured value, and 0.6 to 1.15 for eight in ten. Most bulk selenides read about 0.7, as did Ge₂Sb₂Te₅, the best-measured film, while one laboratory's films and two Te-rich glasses mostly read high. It followed the changes among bulk Ge–Ga–Se glasses, but among like tellurides it did worse than assuming none. Other temperatures are unchecked, and many such glasses soften or crystallise below 600 K.", "at_300_k_w_per_m_k": 0.133, "along_x_y_and_z_at_300_k_w_per_m_k": [0.13, 0.13, 0.138], "by_temperature_w_per_m_k": {"100 K": 0.121, "150 K": 0.127, "200 K": 0.13, "250 K": 0.132, "300 K": 0.133, "400 K": 0.134, "500 K": 0.134, "600 K": 0.134}, "notes_on_the_results": {"cautions": ["It had an imaginary mode of 4.5 cm⁻¹ at Γ, and was pushed along that and relaxed again."]}}, "dielectric_response": {"method": "Perturbation theory in r²SCAN+rVV10 by our DFT code, on one shifted k-point, with the ions' part from the harmonic modes at Γ. One soft mode can dominate that part in a cell.", "known_error": "These weren't checked against measurements, and defect levels in a quenched cell's gap can inflate them. In 99 chalcogenide cells the electronic constant was a median 6% above that of a method in VASP, and the static one 9%.", "electronic_dielectric_constant": 7.3, "static_dielectric_constant": 8.98, "mean_born_charges_e": {"As": 1.68, "Se": -0.27}}, "run_times": ["r²SCAN+rVV10 relaxation, perturbation theory with a field and Allen–Feldman sums in our DFT code (100 atoms): 2,440 s on 16 vCPUs (AMD EPYC)."]}